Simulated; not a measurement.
{"formula": "BaLaMg2", "space_group": "P4/mmm", "property": "orbital make-up of the electronic states", "method": {"name": "r²SCAN, with Löwdin's projections of the states", "program": "our DFT code", "known_error": "In our tests on 61 crystals, our DFT code and VASP agreed within 0.05 eV on a centre and 1 point on a share nine times in ten, but another choice of orbitals often changes a share by 10 to 60% of itself, and typically moves a centre by 0.1 eV, or by 0.3 for an early metal's d and 0.7 for a metal's p."}, "notes": ["Our DFT code projects the states on free atoms' orbitals, made orthogonal by Löwdin's method, and our own script averages over energy, so counts and shares are approximate."], "caution": "The crystal's structure or ground state is in some doubt; see the notes after the results.", "structure": {"cell": {"a": 4.169, "c": 8.406}, "sites": [["Ba", "1a", 0, 0, 0], ["La", "1b", 0, 0, 0.5], ["Mg", "2h", 0.5, 0.5, 0.2869]], "relaxed_in": "r²SCAN", "starting_structure": "a calculated one from the Alexandria database"}, "values": {"filled_shells": null, "shares_at_the_fermi_level_percent": null}, "ground_state": {"method": "r²SCAN", "program": "our DFT code", "energy_above_hull_meV_per_atom": 39, "magnetic_order": "ferromagnetic", "kind_of_order_is_decided_in_this_method": false}, "notes_on_the_results": {"notes": ["A run for this analysis departs from the ground state's: a moment differs by 0.23 μB. So one of the two isn't converged, or they are in different states. For that reason its figures, which follow, don't count as the crystal's values. Filled states per atom, of the shells that this analysis covers, with their centre, and in brackets their mean energies around the 10% and the 90% mark: Ba 5p, 6.0 electrons at −14.21 eV (−14.44 to −14.04); La 5d, 2.9 electrons at −0.98 eV (−2.58 to −0.12); La 4f, 0.1 electrons at −0.51 eV (−1.54 to −0.09). Energies are from the Fermi level, and states are counted down to −12 eV, or −17 for Ba 5p and La 5d. A shell may have gaps between its marks, and a little weight in a distant band can pull either one far out. The d shell of La is wide enough to take in part of its neighbours' states, so its count can be too high. The f shell of La is empty in the free atom, so what is counted in it is mixed in from other states, and depends much on the projection.", "A run for this analysis departs from the ground state's: a moment differs by 0.23 μB. So one of the two isn't converged, or they are in different states. For that reason its figures, which follow, don't count as the crystal's values. States at the Fermi level, per eV and per atom of each element: Ba 5d 0.801, La 5d 1.610 and La 4f 0.104. So the states there are 25% Ba 5d, 50% La 5d, 3% La 4f and 22% in other orbitals. The d shells of Ba and La are wide enough to take in part of their neighbours' states, so their shares can be too high. The f shell of La is empty in the free atom, so its share depends much on the projection. All the states, of both spins, per eV and atom: 0.808 at the Fermi level. Below it they average 1.031 over 0.3 eV and 0.805 over 1.5 eV, and above it 0.925 and 0.979. Within 1.5 eV of the Fermi level, and averaged over about 0.1 eV, that density is highest (1.99) at the upper end of that range. It is lowest (0.24) at the lower end of that range.", "The remaining notes are on the crystal's structure and ground state.", "The magnetic order is undecided, since the lowest states are too close to rank with confidence. DFT often gives a metal weak moments that the real one lacks, so this one's may not be real."]}, "run_times": {"this_property": ["Our DFT code, r²SCAN single point with density of states, 8 runs (4 atoms, 2,048-point k-mesh for the density of states, spin-polarised): from 19 s (405 k-points) to 33 s (1,183 k-points) on 16 vCPUs (AMD EPYC), summing to 3.4 min.", "Of these, the runs added for the analysis of the shells (methods run: r²SCAN) used 27 vCPU-minutes.", "Of these, the runs added for the analysis of the Fermi level (methods run: r²SCAN) used 27 vCPU-minutes.", "A calculation may also rest on runs that weren't added for it."]}}